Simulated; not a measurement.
{"formula": "LaAg2Ga2", "space_group": "I4/mmm", "property": "plasma frequency and Fermi velocity", "method": {"name": "r²SCAN", "program": "The DFT code and BoltzTraP2 26.3.1", "known_error": "In our tests on 28 metals, its plasma frequencies missed the measured ones by 13% in the median and were mostly too high, most of all in the magnets Fe and FeSn, at 1.7 and 2.6 times the measured."}, "notes": ["BoltzTraP2 interpolated the bands from 180 irreducible k-points. The sums over the Fermi surface are at 300 K, without spin–orbit coupling. The plasma frequency is Drude's, unscreened. All electrons are taken to have one mean free path λ, which isn't calculated. Correlations that make electrons heavier are left out."], "values": {"plasma_frequency_eV": 5.39, "rms_fermi_velocity_1e5_m_per_s": 7.02, "resistivity_times_mean_free_path_1e-16_ohm_m2": 12.9, "lowest_plasma_frequency_eV": 4.94, "highest_plasma_frequency_eV": 6.21, "resistivity_times_mean_free_path_along_best_axis_1e-16_ohm_m2": 10.1, "resistivity_times_mean_free_path_along_worst_axis_1e-16_ohm_m2": 15.0}, "structure": {"cell": {"a": 4.492, "c": 10.436}, "sites": [["La", "2a", 0, 0, 0], ["Ag", "4d", 0, 0.5, 0.25], ["Ga", "4e", 0, 0, 0.3829]], "relaxed_in": "r²SCAN", "starting_structure": "a calculated one from the Alexandria database"}, "ground_state": {"method": "r²SCAN", "program": "dft", "energy_above_hull_meV_per_atom": 33, "magnetic_order": "none"}, "notes_on_the_results": {"notes": ["The plasma frequency is 4.94 eV in the ab plane and 6.21 along c, with a root mean square of 5.39. On their own k-mesh, these sums have 0.48 states per eV and atom at the Fermi level.", "The resistivity times λ is 15.0 × 10⁻¹⁶ Ω m² in the ab plane and 10.1 along c, with a harmonic mean of 12.9."]}, "run_times": {"this_property": ["r²SCAN single point with band energies, 3 runs (5 atoms, 400 k-points): from 10 s (bands at 89 k-points) to 21 s (bands at 320 k-points) on 4 vCPUs (AMD EPYC), summing to 42 s.", "BoltzTraP2, band interpolation and Boltzmann transport, 2 runs (5 atoms, 5 bands): 9 s (180 irreducible k-points) and 10 s (89 irreducible k-points) on 4 vCPUs (AMD EPYC).", "Together these used 4.1 vCPU-minutes."]}}